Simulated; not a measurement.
{"formula": "FeAl3", "space_group": "Cmcm", "property": "plasma frequency and Fermi velocity", "method": {"name": "r²SCAN", "program": "The DFT code and BoltzTraP2 26.3.1", "known_error": "In our tests on 28 metals, its plasma frequencies missed the measured ones by 13% in the median and were mostly too high, most of all in the magnets Fe and FeSn, at 1.7 and 2.6 times the measured."}, "notes": ["BoltzTraP2 interpolated the bands from 564 irreducible k-points. The sums over the Fermi surface are at 300 K, without spin–orbit coupling. The plasma frequency is Drude's, unscreened. All electrons are taken to have one mean free path λ, which isn't calculated. Correlations that make electrons heavier are left out.", "These are the figures of the magnetic order that is given, and can change much with that order.", "The remaining notes are on the crystal's structure and ground state.", "r²SCAN puts the magnetic metals Cr, Fe and Co too low in energy beside many of their compounds, so one that has been made can seem unstable, most of all where that element is among its competing phases.", "r²SCAN can give a metal moments that are too large, or that the real one lacks, and can choose the wrong order."], "caution": "The crystal's structure or ground state is in some doubt; see the notes after the results.", "values": {"plasma_frequency_eV": 2.13, "rms_fermi_velocity_1e5_m_per_s": 3.31, "resistivity_times_mean_free_path_1e-16_ohm_m2": 42.1, "lowest_plasma_frequency_eV": 1.48, "highest_plasma_frequency_eV": 2.81, "resistivity_times_mean_free_path_along_best_axis_1e-16_ohm_m2": 27.2, "resistivity_times_mean_free_path_along_worst_axis_1e-16_ohm_m2": 73.0}, "structure": {"cell": {"a": 3.007, "b": 9.192, "c": 8.14}, "sites": [["Fe", "4c", 0, 0.2432, 0.25], ["Al", "4c", 0, 0.9581, 0.25], ["Al", "8f", 0, 0.3592, 0.543]], "relaxed_in": "r²SCAN", "starting_structure": "a calculated one from the Alexandria database"}, "ground_state": {"method": "r²SCAN", "program": "dft", "energy_above_hull_meV_per_atom": 58, "magnetic_order": "antiferromagnetic"}, "notes_on_the_results": {"notes": ["The plasma frequency is 2.81 eV along b, 1.87 along c and 1.48 along a, with a root mean square of 2.13. On their own k-mesh, these sums have 0.22 states per eV and atom at the Fermi level.", "The resistivity times λ is 27.2 × 10⁻¹⁶ Ω m² along b, 48.4 along c and 73.0 along a, with a harmonic mean of 42.1.", "The remaining notes are on the crystal's structure and ground state.", "Another structure of this formula, one built by analogy with a form of FeGa₃, in space group P4_2/mnm, lies 39 meV per atom below the crystal."]}, "run_times": {"this_property": ["r²SCAN single point with band energies, 8 runs (32 atoms, 240 k-points, spin-polarised): from 53 s (bands at 42 k-points) to 2.1 min (bands at 320 k-points) on 16 vCPUs (AMD EPYC), summing to 12 min.", "BoltzTraP2, band interpolation and Boltzmann transport, 4 runs (32 atoms, 16 bands): from 4 s (42 irreducible k-points) to 5 s (564 irreducible k-points) on 4 vCPUs, summing to 17 s.", "Together these used 3.2 vCPU-hours."]}}